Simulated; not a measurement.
{"material": "amorphous C₄₅Si₂₆H₂₂N₇ at 2.226 g/cm³", "family": "covalent amorphous films", "design": {"base": "C", "second": "Si", "second_percent": 26, "third": "N", "third_percent": 7, "fourth": "H", "fourth_percent": 22, "packing": 86}, "nominal_atomic_percent": {"C": 45.0, "H": 22.0, "N": 7.0, "Si": 26.0}, "method": "One cell of this glass, which learned potentials quenched from the melt and DFT then relaxed. One cell's values scatter about the glass's. Springs hindered gas molecules from forming while it was hot, and where there is Si they also hinder any O from bonding to C or H. The density is an input. So fast a quench leaves far more dangling bonds than a real film has, and the composition may really crystallise or unmix. VASP then calculated the cells in r²SCAN+rVV10 at one k-point, without spin. A cell counts as relaxed if no force is over 0.15 eV/Å. A learned potential proposes how the ions follow a strain or a field, and directions in which it slides are pinned. That can leave one cell's modulus a fifth too high. The moduli are Voigt's averages, an upper bound. Neighbours are counted within 0.4 Å of the sum of their covalent radii but not across four-membered rings, and their means are over the atoms other than hydrogen. The mean bond length averages each kind of bond's median, and leaves out bonds to hydrogen. The formation energy is from the elements' crystals and molecules, whose runs had their own cutoff and k-meshes, with no correction. The electrons' responses are plain r²SCAN's. The spectrum is of independent electrons on a finer mesh, with the empty bands raised by HSE06's shift. The index is at 633 nm, from ε∞ in a finite field, with that spectrum's dispersion. A defect's absorption can pull a cell's index below √ε∞.", "check_against_measurements": {"summary": "Against measurements on deposited films, at their measured densities, this method's mean error, and its root-mean-square error in a change, were: Young's modulus 15% high and 31% (9 cases, and 4 with no value); index 31% high and 76% (10 cases, and 7 with no value); dielectric constant κ 4% low and 23% (13 cases, and 1 with no value). Over amorphous materials of all sorts, they were 1% high and 2% for 50 bond lengths, and 1% high and 13% for 53 coordination numbers. The index did no better than predicting no change. No formation energy or thermal conductivity was compared.", "properties": {"Young's modulus": {"bar": "missed, with an error in a change of 31%, against a bar of 22% and 143% for predicting no change", "least_change_taken_as_resolved": "37%"}, "dielectric constant κ": {"bar": "missed, with an error in a change of 23%, against a bar of 15% and 40% for predicting no change", "least_change_taken_as_resolved": "27%"}, "mean bond length": {"bar": "missed, with an error in a change of 2.7% among films, against a bar of 2% and 22% for predicting no change", "least_change_taken_as_resolved": "4%"}, "mean coordination number": {"bar": "missed, with an error in a change of 13% (15% among films), against a bar of 10% and 69% for predicting no change", "least_change_taken_as_resolved": "17%"}}, "failed": {"refractive index": "an error in a change of 76%, against a bar of 3.5% and 18% for predicting no change"}}, "atoms_in_the_cell": {"C": 53, "H": 26, "N": 8, "Si": 31}, "density_g_per_cm3": 2.226, "youngs_modulus_gpa": 157.256, "mean_coordination": 3.609, "mean_bond_length_angstrom": 1.785, "formation_energy_ev_per_atom": 0.103, "pressure_gpa": -3.148, "bulk_modulus_gpa": 96.957, "shear_modulus_gpa": 63.942, "hse06_gap_between_levels_at_gamma_ev": 0.704, "failures": ["It gave no response to a field. Its ε∞ was very uneven or far too large, as a level in the gap can make it, and is left out."], "structure_from_the_learned_potential": {"cubic_cell_side_angstrom": 10.707, "positions_angstrom": {"C": [[0.591, 5.188, 9.259], [10.463, 2.973, 9.935], [1.509, 6.31, 5.886], [9.064, 0.385, 6.762], [2.104, 3.804, 7.025], [0.885, 1.316, 6.007], [4.431, 1.908, 6.638], [9.59, 6.809, 3.148], [7.173, 10.135, 3.975], [2.693, 2.329, 2.356], [0.72, 4.036, 10.174], [9.298, 2.63, 4.707], [6.597, 1.899, 0.188], [6.117, 6.899, 8.881], [0.177, 8.953, 1.018], [5.791, 8.178, 9.601], [3.371, 0.108, 3.175], [9.374, 7.776, 4.317], [5.069, 1.873, 2.716], [3.531, 10.207, 10.167], [6.353, 2.416, 2.608], [6.411, 0.494, 10.437], [10.129, 2.074, 3.627], [0.173, 5.712, 6.154], [3.999, 2.814, 2.665], [4.624, 5.305, 6.635], [6.135, 2.996, 10.26], [5.036, 8.928, 4.342], [8.6, 6.632, 2.221], [5.204, 3.002, 9.085], [2.391, 1.051, 3.098], [10.251, 2.593, 2.39], [1.855, 8.173, 3.442], [5.866, 7.887, 4.72], [7.519, 5.929, 6.142], [7.288, 1.937, 1.535], [1.756, 2.827, 1.405], [1.093, 9.161, 6.136], [6.468, 0.368, 8.887], [7.262, 9.036, 7.182], [7.341, 7.44, 2.198], [0.236, 6.211, 2.845], [1.819, 3.918, 0.458], [4.797, 0.31, 2.668], [9.487, 3.463, 7.571], [5.434, 8.365, 0.197], [8.184, 3.412, 4.789], [2.513, 9.664, 5.86], [3.713, 10.635, 8.889], [9.505, 2.89, 8.935], [10.612, 1.739, 0.045], [5.638, 10.266, 3.859], [0.487, 1.994, 1.407]], "H": [[9.73, 3.503, 2.1], [8.141, 2.61, 1.481], [4.564, 7.848, 2.512], [0.142, 5.266, 2.31], [0.7, 9.87, 1.289], [9.669, 1.199, 0.14], [6.352, 6.046, 9.532], [8.766, 2.111, 9.115], [7.523, 8.199, 1.419], [6.328, 3.95, 0.036], [7.772, 0.162, 3.445], [0.593, 1.069, 10.221], [0.76, 1.007, 1.779], [2.872, 9.351, 10.328], [0.508, 10.607, 8.391], [0.15, 8.91, 10.641], [4.275, 3.517, 9.36], [8.964, 10.024, 9.409], [2.267, 1.519, 8.223], [9.492, 7.178, 10.142], [2.676, 4.029, 7.938], [7.714, 0.947, 1.724], [9.86, 9.033, 1.384], [7.25, 10.619, 0.132], [8.848, 6.029, 1.354], [7.793, 4.556, 2.332]], "N": [[1.001, 7.644, 8.629], [3.437, 5.805, 9.445], [9.161, 7.109, 7.655], [2.079, 6.792, 0.567], [3.444, 7.821, 7.572], [5.733, 4.933, 3.961], [4.5, 5.54, 1.527], [2.975, 5.212, 4.071]], "Si": [[0.756, 0.826, 4.175], [1.744, 7.717, 7.058], [9.313, 6.611, 5.917], [1.142, 7.556, 1.794], [5.845, 6.064, 5.306], [4.92, 1.306, 8.397], [5.843, 9.464, 8.242], [7.026, 3.911, 3.407], [9.875, 2.052, 6.346], [7.792, 4.069, 6.53], [1.672, 6.42, 4.051], [0.202, 10.554, 6.948], [5.445, 7.116, 1.613], [7.509, 10.406, 5.866], [4.385, 6.442, 8.138], [7.45, 7.227, 7.533], [3.16, 5.394, 0.448], [7.523, 8.318, 3.879], [0.38, 4.486, 7.446], [10.207, 6.761, 8.922], [1.849, 6.516, 9.58], [8.137, 10.403, 8.242], [5.32, 0.551, 5.721], [0.342, 9.002, 4.394], [2.43, 2.02, 6.839], [2.903, 5.045, 5.867], [4.991, 10.24, 0.672], [5.445, 3.585, 7.194], [3.174, 9.264, 4.194], [3.705, 9.536, 7.278], [4.279, 4.645, 3.044]]}}, "structure_relaxed_by_dft": {"cubic_cell_side_angstrom": 10.707, "positions_angstrom": {"C": [[0.559, 5.213, 9.298], [10.459, 2.967, 9.934], [1.492, 6.314, 5.883], [9.06, 0.396, 6.761], [2.095, 3.823, 7.058], [0.899, 1.334, 6.024], [4.422, 1.928, 6.637], [9.587, 6.804, 3.14], [7.175, 10.151, 3.98], [2.701, 2.315, 2.356], [0.71, 4.042, 10.174], [9.293, 2.615, 4.7], [6.584, 1.904, 0.191], [6.115, 6.898, 8.852], [0.206, 8.99, 1.025], [5.771, 8.173, 9.581], [3.376, 0.088, 3.155], [9.384, 7.788, 4.324], [5.079, 1.835, 2.705], [3.505, 10.185, 10.17], [6.361, 2.381, 2.602], [6.391, 0.501, 10.433], [10.121, 2.05, 3.63], [0.163, 5.656, 6.122], [4.006, 2.801, 2.667], [4.628, 5.295, 6.633], [6.122, 3.012, 10.272], [5.033, 8.905, 4.335], [8.594, 6.618, 2.224], [5.178, 3.006, 9.097], [2.407, 1.045, 3.096], [10.267, 2.594, 2.404], [1.87, 8.166, 3.442], [5.868, 7.878, 4.724], [7.535, 5.921, 6.131], [7.315, 1.933, 1.517], [1.768, 2.821, 1.39], [1.09, 9.17, 6.129], [6.466, 0.371, 8.886], [7.271, 9.056, 7.179], [7.328, 7.429, 2.208], [0.24, 6.216, 2.828], [1.831, 3.897, 0.444], [4.802, 0.291, 2.651], [9.466, 3.467, 7.571], [5.439, 8.355, 0.182], [8.176, 3.4, 4.789], [2.549, 9.638, 5.855], [3.67, 10.632, 8.885], [9.506, 2.863, 8.931], [10.611, 1.735, 0.053], [5.63, 10.271, 3.871], [0.492, 1.99, 1.411]], "H": [[9.763, 3.522, 2.128], [8.141, 2.642, 1.452], [4.567, 7.856, 2.513], [0.143, 5.266, 2.3], [0.777, 9.892, 1.272], [9.663, 1.191, 0.138], [6.371, 6.046, 9.509], [8.794, 2.051, 9.106], [7.497, 8.198, 1.428], [6.346, 3.974, 0.029], [7.768, 0.171, 3.425], [0.594, 1.059, 10.229], [0.758, 1.002, 1.788], [2.86, 9.312, 10.324], [0.471, 10.617, 8.404], [0.13, 8.946, 10.645], [4.234, 3.5, 9.377], [8.962, 10.028, 9.421], [2.286, 1.534, 8.274], [9.469, 7.23, 10.151], [2.686, 4.069, 7.96], [7.774, 0.953, 1.694], [9.905, 9.103, 1.442], [7.248, 10.636, 0.124], [8.828, 5.991, 1.364], [7.742, 4.55, 2.285]], "N": [[1.011, 7.645, 8.618], [3.437, 5.806, 9.449], [9.185, 7.12, 7.641], [2.095, 6.795, 0.579], [3.453, 7.796, 7.567], [5.726, 4.901, 3.978], [4.507, 5.527, 1.534], [2.979, 5.2, 4.083]], "Si": [[0.786, 0.801, 4.178], [1.742, 7.73, 7.039], [9.327, 6.607, 5.894], [1.151, 7.575, 1.798], [5.85, 6.048, 5.308], [4.887, 1.303, 8.414], [5.825, 9.479, 8.225], [7.026, 3.91, 3.401], [9.876, 2.065, 6.353], [7.795, 4.066, 6.541], [1.676, 6.421, 4.05], [0.212, 10.557, 6.943], [5.454, 7.114, 1.605], [7.533, 10.403, 5.863], [4.386, 6.427, 8.134], [7.463, 7.238, 7.52], [3.171, 5.393, 0.449], [7.529, 8.32, 3.878], [0.36, 4.481, 7.45], [10.204, 6.795, 8.938], [1.851, 6.531, 9.59], [8.136, 10.434, 8.253], [5.323, 0.609, 5.675], [0.338, 9.007, 4.399], [2.415, 2.041, 6.881], [2.896, 5.045, 5.883], [4.97, 10.23, 0.654], [5.435, 3.592, 7.21], [3.175, 9.253, 4.187], [3.663, 9.519, 7.306], [4.28, 4.644, 3.052]]}}, "run_times": ["melt and quenches on learned NEPs in LAMMPS, and an anneal on PET-MAD-S 1.6, 6 runs (116 to 118 atoms): 5,197 to 6,045 s each on 4 vCPUs (AMD EPYC).", "r²SCAN+rVV10 relaxation in VASP, 6 runs (116 to 118 atoms): 348 to 1,263 s each on 16 vCPUs (AMD EPYC, Intel Xeon).", "r²SCAN response to a field in VASP, with no result, 2 runs: 54 to 85 s each on 16 vCPUs (AMD EPYC, Intel Xeon).", "r²SCAN+rVV10 elastic constants in VASP, 6 runs (116 to 118 atoms): 622 to 1,415 s each on 16 vCPUs (AMD EPYC, Intel Xeon).", "HSE06 levels in VASP, 4 runs (116 to 118 atoms): 76 to 223 s each on 16 vCPUs (AMD EPYC, Intel Xeon).", "r²SCAN optical spectrum in VASP, 4 runs (116 to 118 atoms): 444 to 744 s each on 16 vCPUs (AMD EPYC, Intel Xeon).", "r²SCAN response to a field in VASP, 2 runs (117 to 118 atoms): 1,592 to 2,150 s each on 16 vCPUs (AMD EPYC, Intel Xeon).", "r²SCAN response to a field in VASP (again, by damped steps, as the Born charges had missed their sum rule) (117 atoms): 6,638 s on 16 vCPUs (AMD EPYC).", "r²SCAN+rVV10 force constants in VASP, 2 runs (117 to 118 atoms): 566 to 916 s each on 16 vCPUs (AMD EPYC, Intel Xeon)."]}